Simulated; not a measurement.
{"film": "amorphous Ga–Zn oxide (Ga:Zn = 5:1)", "defect": "one H in an oxygen vacancy", "method": "Plane-wave PAW DFT in VASP 6.6.1, with the potentials In_d, Ga_d_GW, Zn, O and H, at 450 eV, in a periodic amorphous cell of about 72 metal atoms, made self-consistent at the one k-point (¼, ¼, ¼). Each run begins with a rough one in PBEsol, which in a charged cell gives a BRMIX warning, as it starts from neutral atoms. Every run is a single point at a structure that r²SCAN relaxed in our DFT code, in a cell that a learned potential had quenched. A defect's structure is a minimum from a search about one site. It needn't be the lowest there, nor its charge the stable one. The cell has one defect for about 100 O, and a uniform background cancels any charge. Its O are matched to the perfect film's by the least movement, which also names any vacant site, and a distance from the defect is from the nearest of that site and its H. r²SCAN and LAK are meta-GGAs, and HSE06 is a screened hybrid. A quadrupole coupling, as NMR sees it, is C_Q = eQV_zz/h, where V_zz is the largest principal value in size of the electric field gradient at the nucleus, with the atoms at rest and no spin. η is that tensor's asymmetry, from 0 to 1, and near 1 the sign of C_Q means little. Q is 2.85783 for ²H, −25.58 for ¹⁷O, 772 for ¹¹⁵In, 107 for ⁷¹Ga and 122 for ⁶⁷Zn, in mb (Pyykkö, Mol. Phys. 116, 1328, 2018), the last good to 8%. The cores are frozen, so their polarisation is left out. The atoms described are any H, any hydroxyl's O, the nearest metal to any H on metal and, where electrons are trapped, the nearby metal or pair of metals whose spheres gain most s electrons in r²SCAN. Beside an H, those must also match the metals that hold the electrons in our DFT code. If that leaves no O or no metal, the most changed one is added, which is that within 4 Å whose 1s level the defect moves most, up or down. In, Ga and Zn count as bonded to O within 2.65, 2.35 and 2.5 Å, and to H within 2.45, 2.2 and 2.25, and H to O within 1.3.", "film's_making": "The film is modelled by 8 cubic, periodic and stoichiometric cells of 174 atoms, with no surface and no hydrogen of their own. A learned potential cooled each from a melt, at 10 K/ps from 1,900 to 700 K, at no pressure. r²SCAN relaxed the cells to zero pressure, though a cube keeps a shear stress of about 1 GPa, and aged them: it put a vacancy (neutral, and +2) or a proton at each O, or a hydride beside each metal atom, relaxed, undid that and relaxed again, and kept any form that was over 0.04 eV lower with no O–O or metal–metal bond. A wider search can still find lower ones. A sputtered or ALD film isn't made so, and its structure may differ.", "known_errors": "Against PySCF's r²SCAN with all electrons in 11 small molecules, the gradients at In, Ga and Zn were on average 10 to 12% too small with the usual potentials, and 2 to 4% with semicore ones, which free the next s and p shells. With either they were about 4% too small at O, and 3% too large at H. In four cells of amorphous InGaZnO₄, semicore potentials raised In's by 10%, Ga's by 9% and Zn's by 4%. No value here is corrected for that. In five defects' cells with the usual potentials, a cutoff of 600 eV or four k-points moved an element's in r²SCAN by under 1% on average. No larger cell was tried, and no second code has repeated a film.", "lab_check": "Against seven measured couplings of Zn, Ga and O in crystalline oxides and hydroxides, r²SCAN's median miss was 20%, which misses our bar of 15%, LAK's 20% and HSE06's 18%. r²SCAN's were 20 to 26% too small at three Ga, 43% at the one Zn, and up to 17% too large at three O. With semicore potentials, which we tried afterwards, its median miss was 18%. We found none at In or H, or in a film.", "series": "Quadrupole couplings: single H atoms in oxygen vacancies in amorphous Ga–Zn oxide (Ga:Zn = 5:1)", "cell": {"name": "cell 2, site 115, from a later search", "atoms_with_no_defect": "Ga60 Zn12 O102", "side_Å": 12.89, "film's_density_g/cm³": 5.2}, "charge": "−1", "hydrogen_is": "H on metal", "metals_about_the_vacant_site_in_the_perfect_film": "Ga3", "atoms_within_4_Å_of_the_defect_or_described_below,_by_their_numbers_in_this_cell,_xyz_in_Å": "the vacant site: 1.32 1.53 -0.64; H 173: 0.00 0.00 0.00; Ga 48: 2.71 1.03 -0.71; Ga 21: -0.66 -1.07 1.04; Ga 40: 1.38 2.52 0.73; Ga 19: -0.64 0.35 -1.65; O 163: -1.82 1.32 -0.53; O 101: -0.21 -2.42 -0.43; O 106: 0.82 -0.62 -2.38; O 134: -1.13 0.23 2.40; O 161: 2.97 -0.53 0.28; O 155: 0.77 -1.84 1.96; O 79: 3.41 0.98 -2.47; O 92: -0.57 1.80 -2.85; O 72: -0.31 2.75 1.47; O 78: 4.19 2.00 0.11; O 83: 1.72 1.57 2.38; O 133: -0.49 4.00 -0.81; O 146: -2.03 -0.83 -2.16; Ga 13: 0.60 -2.43 -2.11; O 100: 2.16 4.28 0.92; O 151: -2.11 -2.40 1.09; O 75: 3.23 3.98 -1.96; Ga 25: 0.00 1.67 3.02; Ga 58: 1.22 -3.20 0.61; Ga 38: -1.69 3.05 0.27; Zn 62: 3.10 0.33 2.16; Zn 68: 3.86 3.94 -0.14; Ga 42: -0.79 3.62 -2.56; Zn 66: 2.06 -0.09 -3.82; Ga 29: 4.08 2.65 -2.92; Zn 71: -2.83 -2.25 -1.05; Ga 18: -3.65 1.24 -0.81", "about_this_form": ["A wider search in r²SCAN has since found a lower form at this site and charge.", "Its H is bonded as at charge +1, and metals nearby trap the two further electrons. Except in Ga-rich films with no In, such forms nearly always lie over their site's form at +1 in HSE06, even with the Fermi level at the conduction edge."], "nuclei": [{"nucleus": "²H of atom 173", "is": "an H on metal", "neighbours_(and_how_many_O_each_metal_has)": "Ga at 1.63 Å (4 O), Ga at 1.81 Å (4 O); nearest O at 2.31 and 2.47 Å", "C_Q_MHz": {"r²SCAN": 0.072, "LAK": 0.075, "HSE06": 0.074}, "η": {"r²SCAN": 0.34, "LAK": 0.34, "HSE06": 0.35}}, {"nucleus": "¹⁷O of atom 163", "is": "the most changed O within 4 Å", "neighbours_(and_how_many_O_each_metal_has)": "Ga at 1.85 Å (4 O), Ga at 1.90 Å (4 O), Ga at 1.91 Å (5 O)", "from_the_defect_Å": 2.31, "in_the_perfect_film": "Ga at 1.89 Å (4 O), Ga at 2.08 Å (5 O), Ga at 2.09 Å (5 O), Ga at 2.11 Å (5 O)", "moved_from_there_Å": 0.81, "in_the_perfect_film_in_r²SCAN": {"C_Q_MHz": 2.76, "η": 0.51}, "C_Q_MHz": {"r²SCAN": 4.87, "LAK": 4.58, "HSE06": 5.05}, "η": {"r²SCAN": 0.08, "LAK": 0.09, "HSE06": 0.07}}, {"nucleus": "⁷¹Ga of atom 21", "is": "the nearest metal to an H on metal", "neighbours": "O at 1.87, 1.93, 1.96 and 2.05 Å; H at 1.63 Å; nearest metal Ga at 2.88 Å", "from_the_defect_Å": 1.63, "in_the_perfect_film": "O at 1.89, 1.92, 1.93, 1.95 and 2.09 Å; nearest metal Ga at 2.93 Å", "moved_from_there_Å": 0.35, "in_the_perfect_film_in_r²SCAN": {"C_Q_MHz": -18.7, "η": 0.32}, "C_Q_MHz": {"r²SCAN": 11.6, "LAK": 11.6, "HSE06": 11.7}, "η": {"r²SCAN": 0.83, "LAK": 0.83, "HSE06": 0.79}}, {"nucleus": "⁷¹Ga of atom 40", "is": "a metal with a share of the trapped electrons", "neighbours": "O at 1.86, 1.93 and 1.93 Å; nearest metal Ga at 2.46 Å", "from_the_defect_Å": 1.7, "in_the_perfect_film": "O at 1.85, 1.85, 1.86 and 1.87 Å; nearest metal Ga at 2.80 Å", "moved_from_there_Å": 0.18, "s_electrons_gained_in_r²SCAN": 0.1, "in_the_perfect_film_in_r²SCAN": {"C_Q_MHz": 14.2, "η": 0.39}, "C_Q_MHz": {"r²SCAN": -25.7, "LAK": -27.1, "HSE06": -26.8}, "η": {"r²SCAN": 0.4, "LAK": 0.39, "HSE06": 0.39}}, {"nucleus": "⁷¹Ga of atom 48", "is": "a metal with a share of the trapped electrons", "neighbours": "O at 1.86, 1.90 and 1.95 Å; nearest metal Ga at 2.46 Å", "from_the_defect_Å": 1.48, "in_the_perfect_film": "O at 1.80, 1.84, 1.85 and 1.89 Å; nearest metal Ga at 3.01 Å", "moved_from_there_Å": 0.42, "s_electrons_gained_in_r²SCAN": 0.08, "in_the_perfect_film_in_r²SCAN": {"C_Q_MHz": -16.9, "η": 0.8}, "C_Q_MHz": {"r²SCAN": 18.5, "LAK": 19.5, "HSE06": 19.4}, "η": {"r²SCAN": 0.9, "LAK": 0.96, "HSE06": 0.9}}], "other_atoms_within_4_Å": {"columns": "the atom (and its neighbours), its distance from the defect in Å, C_Q in MHz in the perfect film in r²SCAN, the same here in r²SCAN, LAK and HSE06, and η here in r²SCAN", "rows": ["Ga 19 (4 O and 1 H, was 4 O) 1.81 -24.0 -17.5 -17.6 -18.3 0.54", "O 101 (Ga3) 2.47 4.98 3.46 -3.32 3.56 0.98", "O 106 (Ga2Zn) 2.59 5.00 5.03 4.69 5.23 0.57", "O 134 (Ga3) 2.66 5.02 4.91 4.60 5.08 0.82", "O 161 (Ga2Zn) 2.79 -4.21 -5.20 -4.85 -5.39 0.75", "O 155 (Ga3) 2.80 4.10 4.15 3.88 4.32 0.88", "O 79 (Ga3Zn) 2.83 3.56 3.40 3.26 3.51 0.89", "O 92 (Ga3) 2.92 5.59 6.19 5.81 6.38 0.32", "O 72 (Ga3, was Ga4) 2.93 2.72 3.94 3.73 4.07 0.26", "O 78 (Ga2Zn) 3.00 2.95 2.41 2.24 2.48 0.63", "O 83 (Ga2Zn) 3.04 5.41 4.62 4.29 4.77 0.42", "O 133 (Ga2Zn) 3.07 5.04 4.99 4.70 5.15 0.12", "O 146 (Ga2Zn) 3.08 2.32 5.03 4.69 5.20 0.47", "Ga 13 (4 O) 3.27 34.8 23.1 23.0 23.7 0.27", "O 100 (Ga2Zn2) 3.27 -4.60 -4.60 -4.39 -4.74 0.15", "O 151 (Ga3Zn, was Ga2Zn) 3.37 3.47 -2.79 -2.70 -2.86 0.63", "O 75 (Ga2Zn) 3.38 5.53 5.45 5.11 5.61 0.36", "Ga 25 (5 O) 3.45 -13.8 10.7 10.9 11.3 0.84", "Ga 58 (5 O) 3.48 13.3 15.5 15.5 15.8 0.46", "Ga 38 (5 O) 3.49 -24.2 -11.2 -11.3 -11.6 0.94", "Zn 62 (4 O) 3.52 40.3 41.1 41.7 41.4 0.60", "Zn 68 (4 O) 3.54 -24.8 -20.4 -20.4 -21.2 0.94", "Ga 42 (4 O) 3.54 -14.8 -13.0 -13.0 -13.7 0.55", "Zn 66 (5 O) 3.65 -23.9 -20.9 -21.2 -21.8 0.90", "Ga 29 (4 O) 3.76 9.5 5.8 5.8 5.9 0.71", "Zn 71 (4 O) 3.76 21.6 28.3 28.8 28.8 0.66", "Ga 18 (4 O, was 5 O) 3.94 11.4 13.5 13.6 14.0 0.66"]}, "run_times": ["r²SCAN ground state, with core levels and field gradients, in VASP, 2 runs (174 atoms): 493 to 611 s each on 16 vCPUs (Intel Xeon).", "LAK ground state, with core levels and field gradients, in VASP (174 atoms): 817 s on 16 vCPUs (AMD EPYC).", "HSE06 ground state, with core levels and field gradients, in VASP (174 atoms): 3,309 s on 16 vCPUs (AMD EPYC)."]}